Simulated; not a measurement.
{"formula": "In2O3", "space_group": "Ia-3", "property": "point defect", "of": {"defect": "interstitial K"}, "method": {"name": "HSE06 supercell at one k-point, with the atoms relaxed from where r²SCAN left them after a search in PBEsol, and corrected for its size, with r²SCAN's changes of energy in a larger supercell of 160 atoms", "program": "VASP 6.6.1, with our DFT code for the band gap and the permittivities, and pydefect 0.10.1 for the correction", "known_error": "This sort of defect wasn't checked systematically, but donors' levels deeper than 0.1 eV were 0.3 eV from measured ones on average, and anion vacancies' 0.5 eV; those tests had no larger supercell and no relaxation in the hybrid. This method failed a later check on impurities of many sorts, though it would have passed without the cases in Ge. It missed 11 of 52 measured levels, and we allowed at most a fifth. With each missed one put at a band edge, it was off by 17% of the gap on average, and a guess of mid-gap by 24%. That leaves out 54 more, which it hadn't settled or hadn't been run for. Of the 33 in hosts other than Ge it missed 2, and was off by 9%, against that guess's 24%."}, "notes": ["Charges from +1 to −1 were calculated, in a supercell of 80 atoms whose images lie 10.2 Å apart. There, at one mean-value k-point, away from Γ, VASP relaxed eight defect structures with PBEsol, and then, with r²SCAN, the best at each charge that the defect held. A relaxation stops, often at its first step in the second functional, once it is predicted to gain under 4 meV more in the first or 8 meV in the second, and that gain is counted. One that runs out of steps may have up to 50 meV left. The size correction (after Kumagai and Oba) uses a static permittivity of 10.5.", "Only its likeliest places were calculated, so a lower one may have been missed. Only the nearest neighbours are listed, so longer bonds may be left out.", "The remaining notes are on the crystal's structure and ground state.", "The gap of an oxide of Zn, Cd, In or tetravalent Sn in r²SCAN is often half the real one."], "caution": "Some of these results are doubtful; see the notes after them.", "structure": {"cell": {"a": 10.158}, "sites": [["In", "8a", 0, 0, 0], ["In", "24d", 0.2839, 0, 0.25], ["O", "48e", 0.0954, 0.1402, 0.6321]], "relaxed_in": "r²SCAN", "starting_structure": "a measured one from the Crystallography Open Database"}, "values": {"host_band_gap_eV": 2.6, "stable_charges": [1, 0], "transition_levels": [{"charges": "+1/0", "above_valence_band_eV": 2.57, "below_conduction_band_eV": 0.03, "kind": "shallow donor"}]}, "ground_state": {"method": "r²SCAN", "program": "our DFT code", "energy_above_hull_meV_per_atom": 0, "magnetic_order": "none"}, "notes_on_the_results": {"notes": ["VASP then relaxed the perfect cell and two of the defect's structures in HSE06, on the same lattice. The perfect cell's atoms hardly moved. The valence-band top is the perfect cell's highest level, moved by r²SCAN's step from its k-point to the true top, and the gap of 2.6 eV is HSE06's by our DFT code.", "With r²SCAN, VASP also relaxed the states that are stable or nearly so in a larger supercell, of 160 atoms whose images lie 14.4 Å apart, and corrected them likewise. That changed their energies by +0.01 eV at +1. HSE06 wasn't run in that cell, and its energies at those charges are given the same changes.", "As the Fermi level rises through the gap, the defect's charge goes from +1 to 0. (+1/0) is shallow: no deeper state of its electron was found, and a hydrogen-like model with a calculated band mass of 0.21 free-electron masses binds it by roughly 0.026 eV. No negative state was found to be stable in the gap.", "Counting from the valence-band top, the study from r²SCAN's energies, in the same gap, has (+1/0) shallow, about 0.026 eV from the conduction-band bottom by a hydrogen-like model.", "At a charge of +1, it has 6 O at 2.44 to 2.63 Å and 3 In at 2.67 Å.", "In HSE06 some of the charge is in a band at a charge of 0, so that state is left out.", "The defect's own relaxation in HSE06 gained 0.02 eV at +1.", "These further numbers aren't settled. A state at a charge of 0 isn't counted, since some of the charge is in a band. If it is counted, then by HSE06's own states, at +1 and 0, (+1/0) lies 0.67 eV inside the conduction band. The energy of so spread an electron depends on the cell. At its one k-point, the perfect crystal's lowest empty level lies 0.94 eV above the conduction-band bottom, and the electron gains up to 0.12 eV by exchange with itself.", "A shallow level's depth isn't the hybrid's own, since the model takes its mass and permittivity from the study in r²SCAN. HSE06 often makes so wide a gap too narrow, by a few tenths of an eV or, in the widest, by over 2 eV, so levels may lie further from one edge or both than is given, and one just inside the true gap may be missed.", "The functionals r²SCAN and HSE06 agree that this defect can turn positive (a donor level), and that it is stable at a charge of +1 and 0. A level counts here however deep it is, and needn't dope the crystal. The one level that can be compared is (+1/0): r²SCAN and HSE06 make it shallow by the same hydrogen-like model, and differ by under 1% of the gap. These results aren't independent: the hybrid starts from r²SCAN's structures and spins and tries no other charge, and r²SCAN takes HSE06's band edges. The defect wasn't calculated in DD-RSH-CAM.", "Across a series of dopants between the atoms in this crystal, r²SCAN and HSE06 agree on the trend of the levels that both give as values. Among 5 dopants, 11 pairs of those levels have the same charges and lie at least 5% of the gap apart in some functional, and both put 11 of these pairs in the same order. That leaves out any level that one of them doesn't settle, on which they may agree less. On whether a dopant can turn positive, negative, both or neither anywhere in the gap, they agree for 7 of the 7 whose stable charges both give. DD-RSH-CAM has too few of those levels to be compared."]}, "run_times": {"this_property": ["Our DFT code, r²SCAN single point (40 atoms, 3×3×3 k-mesh): 7 s on 4 vCPUs (AMD EPYC).", "Our DFT code, HSE06 single point with band energies (40 atoms, 3×3×3 k-mesh, bands at 4 k-points): 1.7 min on 32 vCPUs (AMD EPYC).", "Our DFT code, r²SCAN single point with band energies (40 atoms, 32 k-points, bands at 4 k-points): 18 s on 4 vCPUs (AMD EPYC).", "Our DFT code, r²SCAN DFPT Γ-point phonons, permittivity and Born charges with their ground state (40 atoms, 3×3×3 k-mesh, further k-points of its own for the field's response): 2.6 min on 16 vCPUs (AMD EPYC).", "pydefect, finite-size charge corrections, 10 runs: 3 to 4 s each on 4 vCPUs (AMD EPYC), summing to 38 s.", "Its runs, timed or not, include those on the perfect crystal, and the semilocal search for the defect's structures."]}}